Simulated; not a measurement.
{"formula": "Fr2CuAmBr6", "space_group": "Fm-3m", "property": "band gap", "method": {"name": "HSE06, without phonons or spin–orbit coupling", "program": "our DFT code", "known_error": "We have no test on such magnets, and in our tests on four magnetic dioxides of actinides HSE06 missed the measured gap by 0.3 eV on average."}, "notes": ["With americium this gap may depend on the code: in our one test, of its diiodide, VASP's was 0.4 eV narrower than our DFT code's.", "HSE06 with spin–orbit coupling isn't set up here for magnets.", "Spin–orbit coupling, which is left out, splits a partly filled f shell, and may change this gap markedly.", "The remaining notes are on the crystal's structure and ground state.", "Nearly all the compounds of Am and Fr from which the hull is built are copies of like elements' compounds, so a missing competing phase is likelier than usual.", "r²SCAN binds monovalent Cu in halides too weakly against divalent Cu and the metal, by 0.3 to 0.5 eV for each Cu atom in our tests against measurement. So it makes the real CuCl, CuBr and CuI unstable, and halides with less Cu too stable.", "A partly filled 5f shell has several states in r²SCAN, and a calculation can end in one that is up to 0.1 eV per atom above the lowest, with another gap and another ranking of the magnetic orders. In our tests, r²SCAN's volumes for metals with moments on americium ran from 4 to 15% too large. In our tests against measurement, r²SCAN bound trivalent americium too weakly, by about 0.8 eV for each Am atom, and tetravalent by 0.4. So it can make americium divalent where it really isn't.", "The ground state's moments on americium are the spins alone, without the orbital moments that spin–orbit coupling brings. In trivalent americium, the usual kind, the orbital moment cancels the spin, so americium may really have no moment.", "DFT can miss strong correlation in the 5f bands of americium, so the real states at the Fermi level may be quite different.", "Without a U, r²SCAN+rVV10 can turn an insulating oxide or halide with moments into a metal.", "r²SCAN+rVV10 can give a metal moments that are too large, or that the real one lacks, and can choose the wrong order."], "caution": "The crystal's structure or ground state is in some doubt; see the notes after the results.", "structure": {"cell": {"a": 11.021}, "sites": [["Fr", "8c", 0.25, 0.25, 0.25], ["Cu", "4a", 0, 0, 0], ["Am", "4b", 0.5, 0.5, 0.5], ["Br", "24e", 0.2394, 0, 0]], "relaxed_in": "r²SCAN+rVV10", "starting_structure": "a guess, made by putting other elements into another crystal's structure, with its cell estimated from like compounds, by learned potentials and a fit to DFT's volumes"}, "values": {"band_gap_eV": 1.09, "gap_type": "direct", "valence_top_at": "L", "conduction_bottom_at": "L", "least_direct_gap_eV": 1.09, "band_gap_with_spin_orbit_eV": null}, "ground_state": {"method": "r²SCAN+rVV10", "program": "our DFT code", "energy_above_hull_meV_per_atom": 3, "band_gap_eV": 0.0, "band_gap_with_spin_orbit_eV": 0.0, "magnetic_order": "ferromagnetic"}, "notes_on_the_results": {"notes": ["Both edges belong to the majority spin.", "The structure was relaxed as a metal's, since r²SCAN+rVV10 leaves it no gap.", "The remaining notes are on the crystal's structure and ground state.", "A distortion to a lower symmetry strains the crystal by up to 0.6% and shifts atoms by up to 0.02 Å, which is averaged out in the structure that is given."]}, "run_times": {"this_property": ["Our DFT code, HSE06 single point with band energies, 2 runs (10 atoms, 4×4×4 k-mesh, bands at 3 k-points, spin-polarised): 6.2 to 8.3 min each on 32 vCPUs (Intel Xeon).", "Our DFT code, PBEsol+U single point, 5 runs (10 atoms, 2×2×2 k-mesh, spin-polarised): 18 s to 2.8 min each on 4 vCPUs (Intel Xeon), summing to 4.8 min.", "Our DFT code, PBEsol+U search for the lowest filling of the orbitals (10 atoms, 2×2×2 k-mesh, spin-polarised, light settings): 3.2 min on 4 vCPUs (Intel Xeon).", "Together these used 8.3 vCPU-hours."]}}